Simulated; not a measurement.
{"formula": "Na4PbO4", "space_group": "P-1", "property": "lattice thermal conductivity", "of": {"temperature_K": 300}, "method": {"name": "the phonons' Boltzmann equation with three-phonon, four-phonon and isotope scattering, and wave-like tunnelling between branches, on forces from r²SCAN", "program": "The DFT code, phono3py 4.13 and FourPhonon 1.3, with our own scripts for the force constants", "known_error": "In our test of r²SCAN near 300 K on 44 crystals that are bonded in three dimensions, it lay typically 13% above single crystals' measured values and 50% above polycrystals', and one in ten was off by a factor of 2."}, "notes": ["The crystal is taken as perfectly ordered, and any mixing of its elements on one kind of site, as in a solid solution, would usually lower the conductivity, and greatly if their masses differ widely.", "The conductivity is a mean over directions, for the perfect lattice as it is at 0 K, whether or not that survives to this temperature.", "The force constants were fitted to the forces in 142 randomly displaced supercells, with Born charges found by perturbation theory with r²SCAN.", "The strongest bonds set the cubic forces' share, which says little of a loosely held atom.", "The carriers' medians are weighted by the heat that each mode carries, and that of the free path needn't be the product of the other two. These medians follow whichever modes still carry the heat, so more scattering can raise them.", "Branches are counted from the lowest at each wavevector.", "The phonons' mesh has 405 wavevectors, and a listed mode's share of the heat is that of all its equivalent wavevectors together. The modes nearest Γ also stand for the longer waves that the mesh misses, so their shares, and those of the lowest frequencies, depend on the mesh.", "Tunnelling between branches is in the conductivity, and is left out of the shares of the heat and of the medians.", "Wavevectors q are in the reciprocal axes of the conventional cell.", "The vibrations are calculated without spin–orbit coupling, which can shift them with such heavy atoms.", "The remaining notes are on the crystal's structure and ground state.", "The gap in r²SCAN is typically 20 to 30% too narrow, by our tests."], "caution": "The crystal's structure or ground state is in some doubt; see the notes after the results.", "structure": {"cell": {"a": 5.931, "b": 5.936, "c": 8.965, "alpha": 70.93, "beta": 82.49, "gamma": 68.76}, "sites": [["Na", "2i", 0.2214, 0.1121, 0.2054], ["Na", "2i", 0.2357, 0.9808, 0.5677], ["Na", "2i", 0.2461, 0.564, 0.4086], ["Na", "2i", 0.2518, 0.7481, 0.9949], ["Pb", "2i", 0.225, 0.3389, 0.7709], ["O", "2i", 0.0107, 0.1155, 0.8041], ["O", "2i", 0.0147, 0.685, 0.6225], ["O", "2i", 0.3419, 0.348, 0.9734], ["O", "2i", 0.4915, 0.1996, 0.6146]], "relaxed_in": "r²SCAN", "starting_structure": "a calculated one from the Materials Project"}, "values": {"conductivity_W_per_m_K": 2.4, "conductivity_by_axis_W_per_m_K": {"a": 2.4, "b": 2.5, "c": 2.2}, "principal_conductivities_W_per_m_K": [2.2, 2.3, 2.8], "isotopically_pure_conductivity_W_per_m_K": 2.4, "conductivity_in_100_nm_grains_W_per_m_K": 1.8, "conductivity_by_axis_within_one_100_nm_grain_W_per_m_K": {"a": 1.8, "b": 1.9, "c": 1.6}, "frequency_below_which_heat_is_carried_in_100_nm_grains_cm-1": {"50%": 49, "90%": 179}, "percent_of_heat_by_the_lowest_three_branches_in_100_nm_grains": 69, "lattice_thermal_diffusivity_mm2_per_s": 1.1, "isochoric_heat_capacity_MJ_per_m3_K": 2.32, "heat_carriers": {"median_free_path_nm": 26, "median_speed_km_per_s": 2.2, "median_lifetime_ps": 11, "percent_of_heat_capacity_that_carries_half_the_heat": 0.65}, "frequency_below_which_heat_is_carried_cm-1": {"50%": 39, "90%": 145}, "percent_of_heat_by_frequency_cm-1": {"0 to 25": 20, "25 to 50": 44, "50 to 75": 19, "75 to 100": 3, "100 to 125": 3, "125 to 150": 3, "150 to 175": 2, "175 to 200": 2, "200 to 225": 1, "over 225": 5}, "percent_of_heat_by_branch": {"1": 24, "2": 35, "3": 19, "4": 3, "5": 3, "6": 1, "7 to 54": 15}, "modes_that_carry_the_most_heat": [{"branch": 2, "at": "q = (0, 0, 1/5)", "equivalent_wavevectors": 2, "frequency_cm-1": 18, "speed_km_per_s": 2.4, "lifetime_ps": 97, "percent_of_heat": 3.8}, {"branch": 3, "at": "q = (1/9, 0, 0)", "equivalent_wavevectors": 2, "frequency_cm-1": 29, "speed_km_per_s": 4.2, "lifetime_ps": 28, "percent_of_heat": 2.9}, {"branch": 2, "at": "q = (0, 1/9, 1/5)", "equivalent_wavevectors": 2, "frequency_cm-1": 22, "speed_km_per_s": 2.4, "lifetime_ps": 67, "percent_of_heat": 2.6}, {"branch": 3, "at": "q = (0, 1/9, 0)", "equivalent_wavevectors": 2, "frequency_cm-1": 30, "speed_km_per_s": 4.2, "lifetime_ps": 24, "percent_of_heat": 2.5}, {"branch": 3, "at": "q = (0, 0, 1/5)", "equivalent_wavevectors": 2, "frequency_cm-1": 34, "speed_km_per_s": 4.1, "lifetime_ps": 18, "percent_of_heat": 2.1}, {"branch": 1, "at": "q = (0, 1/9, 0)", "equivalent_wavevectors": 2, "frequency_cm-1": 16, "speed_km_per_s": 2.4, "lifetime_ps": 58, "percent_of_heat": 2.1}, {"branch": 1, "at": "q = (1/9, 1/9, 0)", "equivalent_wavevectors": 2, "frequency_cm-1": 18, "speed_km_per_s": 2.3, "lifetime_ps": 62, "percent_of_heat": 2.0}, {"branch": 2, "at": "q = (1/9, 1/9, 0)", "equivalent_wavevectors": 2, "frequency_cm-1": 19, "speed_km_per_s": 2.4, "lifetime_ps": 57, "percent_of_heat": 1.9}], "heat_capacity_weighted_anharmonic_linewidth_percent_of_frequency": 3.5, "cubic_forces_at_classical_thermal_displacements_percent_of_harmonic": 23, "four_phonon_percent_of_heat_carrying_phonons_scattering": 8, "tunnelling_percent_of_conductivity": 16}, "ground_state": {"method": "r²SCAN", "program": "dft", "energy_above_hull_meV_per_atom": 22, "magnetic_order": "none"}, "notes_on_the_results": {"notes": ["The direction of the lowest principal value lies 27° from c.", "The conductivity would be 8% higher without four-phonon scattering, and unchanged in the relaxation-time approximation.", "Our own correction for the longest sound waves, which phono3py's mesh samples poorly, gives 13% of the conductivity.", "The grains' walls are taken to scatter every phonon. The conductivity in grains includes 0.39 W/(m K) of tunnelling, which was calculated again with the walls' scattering added to the modes' widths. The values by axis within one grain include tunnelling.", "Tunnelling isn't calculated again for the mean values without four-phonon scattering and with one isotope of each element, but is held at 0.39 W/(m K).", "By the fitted force constants, the lowest optical mode at Γ is 64 cm⁻¹, with 83% of its kinetic energy on Pb; and the lowest mode of the waves that double the cell, at q = (0, 0, 1/2), is 29 cm⁻¹, with 66% of its kinetic energy on Pb, 22% on Na and 12% on O. Under 40 cm⁻¹ the fit can be off by tens of cm⁻¹, and can hide a weak instability. A mode can be low because its atoms are heavy, so these shares needn't show which atom is held most loosely.", "A separate calculation of its harmonic spectrum, by frozen waves, found no imaginary mode at its own wavevectors.", "The remaining notes are on the crystal's structure and ground state.", "Learned potentials relaxed some other structures of this formula and put them higher, and DFT didn't calculate them, so one may still be lower."]}, "run_times": {"this_property": ["Drawing of randomly displaced supercells: 4 s on 4 vCPUs (Intel Xeon).", "r²SCAN single point, 136 runs: from 13 s (54 atoms, 2×2×2 k-mesh) to 2.1 min (90 atoms, 6 k-points) on 4 vCPUs, summing to 1.7 h.", "r²SCAN single point, 7 runs: from 5 s (54 atoms, 2×2×2 k-mesh) to 18 s (90 atoms, 6 k-points) on 16 vCPUs, summing to 81 s.", "r²SCAN single point, 3 runs: from 3 s (90 atoms, 2×2×2 k-mesh) to 3 s (72 atoms, 12 k-points) on one H100 GPU, summing to 10 s.", "r²SCAN DFPT permittivity and Born charges with their ground state (18 atoms, 60 k-points, further k-points of its own for the field's response): 5.8 min on 4 vCPUs (Intel Xeon Platinum 8488C).", "phono3py and FourPhonon, phonon Boltzmann transport with three-phonon scattering and randomly sampled four-phonon processes, after a fit of force constants to given forces (18 atoms, 405 three-phonon q-points): 13 min on 16 vCPUs (Intel Xeon).", "Together these used 11 vCPU-hours and 10 s of an H100."]}}